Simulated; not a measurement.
{"formula": "VPS4", "space_group": "P-1", "property": "altermagnetism and spin splitting", "method": {"name": "r²SCAN+rVV10", "program": "dft", "known_error": "Its classing of a given order agreed with a second analysis for all 137 antiferromagnets in our tests, so it is as sure as the calculated order and structure."}, "notes": ["The remaining notes are on the crystal's structure and ground state.", "Without a U, the gap in r²SCAN+rVV10 of a compound with moments on an open d shell can be several times too narrow.", "r²SCAN+rVV10 can choose the wrong magnetic order, or give one to a crystal that really has none."], "structure": {"cell": {"a": 6.054, "b": 6.278, "c": 6.536, "alpha": 84.45, "beta": 88.09, "gamma": 79.04}, "sites": [["V", "2i", 0.2018, 0.1914, 0.0539], ["P", "2i", 0.3183, 0.7639, 0.8139], ["S", "2i", 0.0654, 0.033, 0.7535], ["S", "2i", 0.1135, 0.5375, 0.8003], ["S", "2i", 0.4016, 0.2668, 0.3576], ["S", "2i", 0.4175, 0.7923, 0.1079]], "relaxed_in": "r²SCAN+rVV10", "starting_structure": "a calculated one from the Alexandria database"}, "values": {"is_altermagnet": false, "largest_spin_moment_within_a_sphere_μB": 1.8}, "ground_state": {"method": "r²SCAN+rVV10", "program": "dft", "energy_above_hull_meV_per_atom": 19, "magnetic_order": "antiferromagnetic"}, "notes_on_the_results": {"notes": ["In the calculated order, spins are parallel out to 3.86 Å, and opposed in all of the V–V pairs at 4.02 Å and in none at 4.18 Å. The real crystal's pattern can be another.", "It isn't an altermagnet, since a translation takes one spin's atoms to the other's, which makes the two spins' bands the same at every k-point. None of the orders that were searched is one.", "The remaining notes are on the crystal's structure and ground state.", "The crystal lies 19 meV per atom above another structure of this formula, one built by analogy in space group C2/m."]}}